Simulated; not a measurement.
{"formula": "Ca6AgIn", "space_group": "I4/mmm", "property": "optical response and colour of a metal", "method": {"name": "r²SCAN", "program": "dft", "known_error": "In our tests on 21 metals, its reflectance near 633 nm missed the measured one by 4 percentage points in the median, but by 19 to 28 in copper, TiN and AuAl₂, and in an earlier test by 38 in VN."}, "notes": ["The spectrum is that of independent particles, without local fields or spin–orbit coupling. The free electrons' damping isn't calculated, but taken as 0.1 eV. The transitions between bands are smeared by 0.1 eV, and their lifetimes, which would smooth peaks and dips, are left out.", "A reflectance is a flat surface's at normal incidence, and the colour is that of its mirror reflection in daylight. They and ε are means over polarisations. The film is free-standing and has that mean ε, and the sunlight is AM1.5G. The sphere is far smaller than the wavelength, and a value for a range is a mean over photon energy. The dip is the lowest clear local minimum from 390 to 750 nm, and its place is only rough.", "The lowest plasmon is taken as the first energy at which ε₁ rises through zero with an ε₂ under 2, or under 5 if that zero is sharp. The strongest peak of energy loss can lie far higher. Over 8 eV ε₁ often grazes zero, so the plasmon can be many eV wide, and another zero could have counted. Its energy hasn't been tested against measurement."], "values": {"unscreened_plasma_energy_of_free_electrons_eV": 3.59, "least_unscreened_plasma_energy_over_polarisations_eV": 3.5, "polarisation_of_plasmon_and_onset": "none, as they are those of the mean ε", "lowest_plasmon_eV": 9.56, "interband_onset_eV": null, "reflectance_percent": {"450 nm": 43, "550 nm": 68, "633 nm": 77, "650 nm": 78}, "permittivity_at_633_nm": {"ε1": -9.0, "ε2": 4.3}, "dip_in_reflectance": {"wavelength_nm": 420, "reflectance_percent": 36}, "interband_ε2": {"0.5 eV": 71, "0.75 eV": 36, "1 eV": 23, "1.25 eV": 19, "1.5 eV": 8.7, "2 eV": 3.8, "3 eV": 3.8, "5 eV": 3.4}, "plasmonic_quality_−ε1/ε2_at_633_nm": 2.1, "colour_CIELAB": {"L*": 86, "a*": -2, "b*": 23, "C*": 23}, "sunlight_absorbed_by_an_opaque_piece_percent": 28, "daylight_through_a_10_nm_film_percent": 64, "width_of_hyperbolic_range_eV": 0.0, "absorption_of_a_small_sphere_in_water_um2_per_um3": {"400 to 700 nm": 58, "700 to 1350 nm": 4.6}, "mean_interband_ε2_from_800_to_2500_nm": 28}, "structure": {"cell": {"a": 5.437, "c": 18.889}, "sites": [["Ca", "4e", 0, 0, 0.2517], ["Ca", "8g", 0, 0.5, 0.0949], ["Ag", "2a", 0, 0, 0], ["In", "2b", 0, 0, 0.5]], "relaxed_in": "r²SCAN", "starting_structure": "a calculated one from the Alexandria database"}, "ground_state": {"method": "r²SCAN", "program": "dft", "energy_above_hull_meV_per_atom": 68, "magnetic_order": "none"}, "notes_on_the_results": {"notes": ["The free electrons' plasma energy is 3.59 eV (3.5 across c and 3.8 along c). The mean ε₁ first rises through zero at 4.21 eV, but with an ε₂ of 2.6 that is too damped to count as a plasmon. With such a loss a zero counts only if its width is under a fifth of its energy, and this one's width is 3.63 eV. The lowest zero that is sharp, or has little loss, is the plasmon at 9.56 eV.", "Up to 8 eV, the mean ε₂ of the transitions between bands has local peaks of 4.0 at 3.1 eV and 3.6 at 5.8 eV. It is already over 1 at 0.3 eV, the lowest energy that is looked at, so no onset is given. A clear window, in which it stays under 1 just above the plasmon, is looked for only where the plasmon lies under 5 eV.", "At 633 nm, depending on the polarisation, it reflects 79% across c and 74% along c, a contrast of 5 points.", "Between 0.5 and 5 eV, a small sphere of it in water absorbs with its most prominent peak at 2.55 eV, where its cross-section for each volume is 96 μm² per μm³ and ε is −3.5 + 2.5i for the polarisation that absorbs most. The sphere's plasmon needs ε₁ near −3.5 and a small ε₂.", "From 3.97 eV to 4.48 eV, ε₁ is negative for one polarisation and positive for another, and that is the widest of several such stretches. But to count as hyperbolic it has to be larger in size than ε₂ in both, and no such range is 0.05 eV wide. Within that stretch it comes nearest at 4.15 eV, where ε is −0.23 + 2.7i across c and 0.23 + 2.5i along c."]}, "run_times": {"this_property": ["r²SCAN single point with independent-particle optics (8 atoms, 243 k-points, 152 bands, k·p interpolation between the k-points): 1.8 min on 4 vCPUs (AMD EPYC)."]}}